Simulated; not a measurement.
{"series": "Knocking F, kicked with any ligands of its own, off bare Si(100), with buckled dimers (p(2×2)), along the normal, after a modification (added HF)", "what_changes": "the coverage, and with it the site", "about": "These values are gathered from the members' own records, and the series may have further members that aren't given here. A pair of members is compared in the methods that have both. The methods disagree on it if two put it in opposite orders, each by more than any stated margin, and it's otherwise too close to tell if one is within that margin. Signs are counted likewise. A percentage is null where the mean size is within the margin. Agreement between methods doesn't show that they're right.", "quantities": [{"quantity": "the least kick that takes it off, in eV", "methods_and_checks": ["Molecular dynamics in r²SCAN in VASP, on few k-points, with each threshold found to within 3%. Where surfaces are compared, each has one site, chosen for its few bonds to the host, and beside a foreign atom if any is. It needn't be the easiest site. A group's atoms all get the same velocity, and the threshold for a recoil of just one of them could be quite different. A sample was searched again in other functionals. Three thresholds in r²SCAN were checked against electron-beam damage. A threshold's largest part is the energy to free an atom, which was checked by 24 elements' cohesive energies, without zero-point or spin–orbit terms. In r²SCAN those are a mean of 0.36 eV (6%) off, and the differences between elements 0.51 eV (25%), of which 94% have the right sign. The three thresholds meet the marks that were set beforehand, but those differences miss theirs, of 20%, so a comparison between elemental solids is rough."], "members": [{"member": "1 in the cell, or 0.8 per nm²: F from atom 73, with 1 bond to Si", "r²SCAN": 6.72}, {"member": "2 in the cell, or 1.7 per nm²: F from atom 73, with 1 bond to Si", "r²SCAN": 6.71}, {"member": "4 in the cell, or 3.4 per nm²: F from atom 73, with 1 bond to Si", "r²SCAN": 6.7}, {"member": "6 in the cell, or 5.1 per nm²: F from atom 75, with 1 bond to Si", "r²SCAN": 7.66}, {"member": "8 in the cell, or 6.8 per nm²: F from atom 82, with 1 bond to Si", "note": "F₃Si leaves.", "r²SCAN": 7.09}]}, {"quantity": "the frozen removal energy, in eV", "methods_and_checks": ["In VASP, on few k-points. The energy to take the kicked atoms far away with every atom frozen, theirs and the slab's, as single points on the r²SCAN structure. The slab and the free atoms are each neutral, and each the lowest that a few starting spins led to. The other methods start from r²SCAN's electronic states, and only rVV10 has long-range dispersion. Nothing relaxes, so it's more than a desorption energy. It can't be measured."], "members": [{"member": "1 in the cell, or 0.8 per nm²: F from atom 73, with 1 bond to Si", "r²SCAN": 5.79, "r²SCAN+rVV10": 5.83, "PBEsol": 6.15, "RPBE": 5.57, "HSE06": 5.7}, {"member": "2 in the cell, or 1.7 per nm²: F from atom 73, with 1 bond to Si", "r²SCAN": 5.8, "r²SCAN+rVV10": 5.83, "PBEsol": 6.16, "RPBE": 5.58, "HSE06": 5.7}, {"member": "4 in the cell, or 3.4 per nm²: F from atom 73, with 1 bond to Si", "r²SCAN": 5.8, "r²SCAN+rVV10": 5.84, "PBEsol": 6.17, "RPBE": 5.58, "HSE06": 5.7}, {"member": "6 in the cell, or 5.1 per nm²: F from atom 75, with 1 bond to Si", "r²SCAN": 6.22, "r²SCAN+rVV10": 6.27, "PBEsol": 6.54, "RPBE": 5.91, "HSE06": 6.09}, {"member": "8 in the cell, or 6.8 per nm²: F from atom 82, with 1 bond to Si", "r²SCAN": 6.73, "r²SCAN+rVV10": 6.76, "PBEsol": 7.03, "RPBE": 6.41, "HSE06": 6.59}], "agreement": {"margin": 0.1, "all methods": {"on_each_member's_sign": {"agree": 5, "disagree": 0}, "on_each_pair's_order": {"agree": 7, "disagree": 0, "too_close_to_tell": 3}}, "r²SCAN+rVV10 against r²SCAN": {"on_each_member's_sign": {"agree": 5, "disagree": 0}, "on_each_pair's_order": {"agree": 7, "disagree": 0, "too_close_to_tell": 3}, "mean_difference": 0.038, "mean_absolute_difference_as_percent_of_the_mean_size": 0.6, "mean_absolute_difference_in_changes_between_members_as_percent_of_their_mean_size": 2.2}, "PBEsol against r²SCAN": {"on_each_member's_sign": {"agree": 5, "disagree": 0}, "on_each_pair's_order": {"agree": 7, "disagree": 0, "too_close_to_tell": 3}, "mean_difference": 0.342, "mean_absolute_difference_as_percent_of_the_mean_size": 5.6, "mean_absolute_difference_in_changes_between_members_as_percent_of_their_mean_size": 7.8}, "RPBE against r²SCAN": {"on_each_member's_sign": {"agree": 5, "disagree": 0}, "on_each_pair's_order": {"agree": 7, "disagree": 0, "too_close_to_tell": 3}, "mean_difference": -0.258, "mean_absolute_difference_as_percent_of_the_mean_size": 4.3, "mean_absolute_difference_in_changes_between_members_as_percent_of_their_mean_size": 12.6}, "HSE06 against r²SCAN": {"on_each_member's_sign": {"agree": 5, "disagree": 0}, "on_each_pair's_order": {"agree": 7, "disagree": 0, "too_close_to_tell": 3}, "mean_difference": -0.112, "mean_absolute_difference_as_percent_of_the_mean_size": 1.8, "mean_absolute_difference_in_changes_between_members_as_percent_of_their_mean_size": 5.7}}}]}